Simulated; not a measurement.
{"formula": "YTiO3", "space_group": "Pnma", "property": "surface energy and band edges", "of": {"face": "(0 0 1)", "termination": "2 O, with O at 0.36 Å beneath it as cut"}, "method": {"name": "r²SCAN on a slab, with HSE06 for the band edges that are marked so", "program": "dft", "known_error": "Magnets with a gap are untested, and on ten faces of other crystals ionisation energies were on average 0.8 eV too low in r²SCAN and 0.4 eV off in HSE06, and up to 1.7 and 1.1 too low."}, "notes": ["The slab was started in the crystal's magnetic order, and no other was tried at the face.", "The band edges are the crystal's own, and leave out the face's states in the gap.", "The moments are sizes, for each element's outermost atoms, however deep those lie. Each is within a sphere whose radius is about 0.4 of its atom's shortest bond, so a change in that bond at the face changes the value by that alone.", "The cut breaks 13.8 Y–O (2.23 to 2.49 Å) and 9.2 Ti–O (2.02 Å) bonds per nm², for the two new faces together.", "The slab's atoms weren't shaken in DFT, so any distortion that orders the orbitals at the face may have been missed. In our tests with a U on six faces whose ions have a choice of orbitals, shaking lowered two surface energies, by 12 and 23%.", "The slab is bare and stoichiometric. A learned potential (PET-OMat) chose its cut and starting positions, from which r²SCAN relaxed it, with its middle held. A reconstruction may have been missed.", "The remaining notes are on the crystal's structure and ground state.", "r²SCAN can choose the wrong magnetic order, or give one to a crystal that really has none."], "caution": "Some of these results are doubtful; see the notes after them.", "structure": {"cell": {"a": 5.708, "b": 7.597, "c": 5.305}, "sites": [["Y", "4c", 0.0752, 0.25, 0.4761], ["Ti", "4a", 0, 0, 0], ["O", "4c", 0.4567, 0.25, 0.6227], ["O", "8d", 0.1925, 0.5573, 0.6904]], "relaxed_in": "r²SCAN", "starting_structure": "a measured one from the Crystallography Open Database", "slab": {"atoms": 60, "thickness_A": 15.9, "surface_cell": {"a": 5.71, "b": 7.6, "gamma": 90.0}}}, "values": {"surface_energy_J_per_m2": 1.44, "ionisation_energy_eV": 2.81, "electron_affinity_eV": 2.68, "ionisation_energy_hse06_eV": 3.05, "electron_affinity_hse06_eV": 0.96, "gap_at_face_eV": 0.02, "empty_surface_states_below_conduction_bottom_eV": 0.11, "tensile_surface_stress_averaged_over_directions_N_per_m": 2.8, "outer_atoms_move_out_from_slab_middle_A": {"O": -0.21}, "moment_within_spheres_of_topmost_atoms_μB": {"Ti": 0.42}, "their_moment_within_spheres_in_the_crystal_μB": {"Ti": 0.65}}, "ground_state": {"method": "r²SCAN", "program": "dft", "energy_above_hull_meV_per_atom": 22, "magnetic_order": "ferromagnetic"}, "notes_on_the_results": {"notes": ["HSE06 changes the step in potential across the face by 0.9 eV, far more than usual, so its band edges are less sure.", "In r²SCAN+U (U = 1.4 eV on Ti) the crystal has a gap of 1.20 eV. Here it's relaxed and cut without the U, since our slabs can't be started from the orbitals that it fills with one. The slab's d or f electrons may still have settled in other orbitals than the crystal's, which isn't checked directly.", "The remaining notes are on the crystal's structure and ground state.", "Learned potentials relaxed some other structures of this formula and put them higher, and DFT didn't calculate them, so one may still be lower.", "Without a U, the gap in r²SCAN of a compound with moments on an open d shell can be several times too narrow."]}, "run_times": {"this_property": ["The learned potential PET-OMat, first guess at the structure, which DFT may not use (20 atoms): 12 s on 4 vCPUs (AMD EPYC).", "The learned potential PET-OMat, screening and relaxations of candidate slabs, 4 runs: from 77 s (at most 96 atoms, 1 face) to 4.8 min (at most 96 atoms, 11 faces) on 16 vCPUs, summing to 12 min.", "r²SCAN relaxation in a fixed cell, 8 runs (spin-polarised, cell with vacuum): from 2.6 min (40 atoms, 15 k-points, 6 steps) to 31 min (60 atoms, 49 k-points, 7 steps) on 16 vCPUs, summing to 1.8 h.", "r²SCAN single point, 15 runs (spin-polarised): from 10 s (20 atoms, 150 k-points) to 27 min (60 atoms, 110 k-points, cell with vacuum) on 16 vCPUs, summing to 95 min.", "r²SCAN single point with band energies, 2 runs (60 atoms, bands at 22 k-points, spin-polarised, cell with vacuum): 8.7 min (20 k-points) and 11 min (24 k-points) on 16 vCPUs (Intel Xeon).", "r²SCAN single point with band energies, 2 runs (20 atoms, bands at 1 k-point, spin-polarised): 22 s (36 k-points) and 84 s (96 k-points) on 4 vCPUs (Intel Xeon).", "HSE06 single point with band energies (20 atoms, 36 k-points, bands at 4 k-points, spin-polarised): 4.3 min on 16 vCPUs (Intel Xeon).", "HSE06 single point, 3 runs (40 atoms, spin-polarised, cell with vacuum): from 47 min (9 k-points) to 7.0 h (16 k-points) on 16 vCPUs, summing to 9.1 h.", "Together these used 210 vCPU-hours.", "These runs were for 3 cuts of its faces together."]}}